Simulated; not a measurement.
{"title": "A matched pair for the selective deposition of Mo: Mo(MeCp)(CO)₂(NO), with no inhibitor, on oxidised Cu and on SiO₂", "precursor": "Mo(MeCp)(CO)₂(NO) [dicarbonyl(methylcyclopentadienyl)(nitrosyl)molybdenum]", "co-reactant": "H₂ [hydrogen]", "series": ["Selective deposition: Mo(MeCp)(CO)₂(NO) [dicarbonyl(methylcyclopentadienyl)(nitrosyl)molybdenum], with no inhibitor, on two surfaces. The first is each member in turn, and the second is amorphous SiO₂ with 4.1 OH per nm²", "Selective deposition: each precursor, with no inhibitor, on two surfaces. The first is Cu₂O(100) with 5.6 bridging OH per nm² (a model of copper's native oxide), and the second is amorphous SiO₂ with 4.1 OH per nm²"], "method": "Plane-wave PAW DFT, on periodic slabs. Learned potentials quenched any glass and proposed the poses and paths, and r²SCAN+rVV10 refined the lowest, so it gives the structures, bond lengths and charges. The other functionals' energies are single points on those structures, with hybrids only where the slab has a gap. A lower pose or path may exist, and only a few sorts of first reaction were searched.", "known_errors": "Such calculations failed our test of whether they predict a measured selectivity. A kinetic rule, which we fixed beforehand, turned their energies into a call of growth on one surface, on the other, or with no selectivity. It was right for 22 of 50 published cases (44%), where always saying “no selectivity” is right for 25. Of the 25 selective cases it got 6 and had 3 backwards, and it called 9 of the other 25 selective. Where all the functionals agreed it was right for 19 of 38. On 24 further cases it got 11, as does that same guess. This tests the slabs, the energies and that rule together, and says nothing of any one energy's accuracy. The simpler comparisons of rates that are given here weren't tested themselves, and neither they nor the methods' agreement should be read as a forecast of whether or where a film grows. Each surface is one small, ideal patch, which is taken to stay as it is. A rate is that of the most reactive site that was found, however scarce, so a face with few such sites can seem as reactive as one with many. Steps, grain boundaries, dirt, later reactions, the precursor's decomposition in the gas and the growth of nuclei are left out, so a ratio of first steps' rates isn't a film's selectivity. This method's transition states missed our check against measurements: r²SCAN+rVV10 put 18 of 19, mostly of small molecules on silicon and metals, lower against the gas than experiments do, and was off by 0.38 eV on average (76% of their mean size, or 3.7 decades in a rate at 250 °C), and rev-vdW-DF2 by 0.30 eV (59%). A second check judged r²SCAN+rVV10's mean errors by pass marks that we fixed beforehand. Its measurements are mostly of small molecules, and its desorptions mostly of weakly bound ones, near 200 K. The 55 free-energy barriers to desorption from metals were 22% off, mostly too high, which passes, but is no better than guessing one value for all (rev-vdW-DF2 was 30% off, mostly too low, and misses). Without Au and Ag r²SCAN+rVV10's error is 32%, which would miss. The 31 on bare oxides and graphite were 18% off, which passes (rev-vdW-DF2 was 29% off, and misses). The 20 prefactors of desorption were 1.5 decades off, mostly too high, which only just passes, but is no better than guessing one value for all. The 16 free-energy barriers to a first reaction on metals were 26% off, mostly too low, which misses (rev-vdW-DF2 was 26% off, mostly too low, and misses). The 14 free-energy barriers to a layer's decomposition on metals were 51% off, mostly too high, which misses, and is no better than guessing one value for all (rev-vdW-DF2 was 50% off, and misses). The worst was four times too high, in a perfect layer that left its fragments no free site, and 3 more layers gave no value. The 10 chances that a precursor reacts at a collision were 4.2 decades off, too high in 8, which misses, and is no better than guessing one value for all (rev-vdW-DF2 was 4.0 decades off, too high in 8, and misses). About half of those references are our estimates from the dose that saturates a face, whereas the calculation is for its best site. The 12 chances that H₂ or CH₄ reacts at a collision with a metal were 1.6 decades off, too high in 12, which passes (rev-vdW-DF2 was 1.0 decades off, too high in 10, and passes). The 43 full layers' densities were 27% off, which misses. On metals the outcome was right for 42 of 43 molecules that react on heating, and 18 of 27 that leave whole, which misses. Another 5 of its slowest cases hadn't ended. No rate was checked for a precursor of Mo, Ru or Hf, on a native oxide, or for any precursor on a layer. The SiO₂ slab isn't in its lowest form. The values here count from the slab as it was prepared, unless they say otherwise.", "definitions": "Energies are electronic ones, in eV, with no zero-point term. A binding energy, a top and a reaction energy count from the surface and the molecule apart, and are negative where they lie lower. A reaction's top is its highest saddle, or what stands in for one, and its products may lie higher still. Its barrier is that top above the whole molecule's bound state, as it's given. No barrier was searched between that state and the gas or a path's start, so the desorption barrier is taken as the binding's size. A reaction's values are those of the site where its path was followed, and its product may lie lower at another. A table of the fastest reaction's rates takes each method's own fastest at each temperature. A star marks what is bound to the surface, and ·H a molecule or ligand that has taken up a hydrogen.", "rates": {"about": "Rates are by transition-state theory, from each named method's energies on r²SCAN+rVV10's structures, with a value for each temperature. The spread is the range of the methods' logarithms. rev-vdW-DF2 and optB88-vdW are close kin, so their agreement shows little. Gases are ideal, with their translation, rigid rotation, symmetry number and spin. Calculated vibrations are r²SCAN+rVV10's harmonic ones, of the whole molecule and of the surface's light atoms that it engages. A small imaginary one counts as real, and any under 50 cm⁻¹ is raised to that. Estimated vibrations come from a rule of ours, which turns a gas's rigid motions into soft vibrations and is fitted to calculated ones, so their prefactors are only typical ones. On 919 calculated states, most of them outside that fit, it misses the free energy's thermal part by 12% on average (about 13-fold in a rate at 280 °C), and by far more with bulky ligands, so it's shifted to match a like calculated state where there is one. Where H₂ meets a precursor's fragment, the estimate for a top or an added product is instead the median of the like calculated ones, which misses those by 7% on average. Every site is taken to cover 0.2 nm², to match the calculated one, to ignore its neighbours and to trap each molecule that strikes it while it's empty. Desorption follows from that by detailed balance. “At once” marks a constant over kT/h, about 10¹³ s⁻¹, where this theory fails and no spread is given. A reaction's rate is how fast an unreacted site is converted for good, if that were its only reaction. A product can fall back until its by-product leaves, or until a further step uses it up, which is assumed to take a second. Only the time that a site spends unreacted is counted, so a rate can exceed that step's. The rate includes the wait for a molecule, so it can't exceed the collisions, and methods that all reach that limit may still differ on the barrier. Tunnelling, other conformers and a weakly bound molecule's free gliding are left out, so the spread isn't the whole error. These are single steps on an ideal face, and not rates of growth.", "celsius": [150, 250, 350], "pressures_Pa": {"precursor": 10, "co-reactant": 100}}, "surfaces": {"oxidised Cu": {"is": "Cu₂O(100) with 5.6 bridging OH per nm² (a model of copper's native oxide)", "note": "A real native oxide is disordered, can have Cu(II) at its top, and has the metal beneath it. This slab has none of those, and no Cu that lacks a bond.", "slab's_band_edges_from_the_vacuum_eV": {"r²SCAN+rVV10": {"highest_filled": -4.16, "lowest_empty": -3.0}, "HSE06-D3(BJ)": {"highest_filled": -4.9, "lowest_empty": -2.51}}}, "SiO₂": {"is": "amorphous SiO₂ with 4.1 OH per nm²", "note": "This is one patch of 1.5 nm² of one glass, whose sites differ from each other and from other patches'. It has strained small rings, and hollows about 5 Å deep.", "slab's_band_edges_from_the_vacuum_eV": {"r²SCAN+rVV10": {"highest_filled": -8.15, "lowest_empty": -1.93}, "HSE06-D3(BJ)": {"highest_filled": -9.09, "lowest_empty": -1.75}}}}, "precursor_on_the_clean_surfaces": {"oxidised Cu": {"cell": "1.43 nm², 120 atoms before the gas, 1×1 k-points and 540 eV", "doubts": ["Some of these results are doubtful; see the notes after them."], "whole_molecule": {"held_by": "1 hydrogen bond between its O and the face's H", "shortest_distances_Å": {"its O to the face's H": 2.05}, "bader_charge_of_the_bound_molecule_e": -0.01, "binding_energy_eV": {"r²SCAN+rVV10": -0.9, "rev-vdW-DF2": -0.72, "optB88-vdW": -0.94, "HSE06-D3(BJ)": -1.03, "spread": "0.31 eV (34%)"}, "vibrations": "calculated", "desorption": {"log10_prefactor_per_second_at_250_C": 18.0, "log10_rate_constant_per_second": {"r²SCAN+rVV10": [8.5, 10.3, 11.6], "rev-vdW-DF2": [10.7, 12.1, 13.1], "optB88-vdW": [8.1, 10.0, 11.3], "HSE06-D3(BJ)": [7.0, 9.1, 10.5], "spread": [3.7, 3.0, 2.6]}}}, "fastest_reaction_by_r²SCAN+rVV10_at_250_C": {"equation": "O–H* + Mo(MeCp)(CO)₂(NO) → O–Mo(CO)₂(NO)* + MeCpH", "sort": "exchange of its MeCp with the face's O–H", "lengths_at_its_top_Å": {"O–H, parting": 1.29, "H–C, forming": 1.32, "Mo–O, forming": 2.15}, "barrier_eV": {"r²SCAN+rVV10": 1.14, "rev-vdW-DF2": 1.32, "optB88-vdW": 1.27, "HSE06-D3(BJ)": 1.4, "spread": "0.26 eV (23%)"}, "reaction_energy_with_the_by_product_in_the_gas_eV": {"r²SCAN+rVV10": 0.53, "rev-vdW-DF2": 0.68, "optB88-vdW": 0.51, "HSE06-D3(BJ)": 0.59, "spread": "0.17 eV (32%)"}, "the_same_with_the_product_settled_to_a_lower_form_which_the_rates_do_not_use_eV": {"r²SCAN+rVV10": 0.38, "rev-vdW-DF2": 0.5, "optB88-vdW": 0.32, "HSE06-D3(BJ)": 0.37, "spread": "0.18 eV (47%)"}, "desorption_barrier_of_the_by_product_eV": {"r²SCAN+rVV10": 0.67, "rev-vdW-DF2": 0.47, "optB88-vdW": 0.63, "HSE06-D3(BJ)": 0.61, "spread": "0.20 eV (30%)"}, "vibrations": "calculated", "log10_prefactor_per_second_at_250_C": 12.3}, "log10_rate_of_the_fastest_reaction_per_site_per_second": {"r²SCAN+rVV10": [-3.9, -3.5, -3.2], "rev-vdW-DF2": [-8.2, -7.0, -6.1], "optB88-vdW": [-5.0, -4.4, -3.9], "HSE06-D3(BJ)": [-5.5, -4.8, -4.3], "spread": [4.3, 3.5, 2.9]}, "other_reactions": [{"equation": "Mo(MeCp)(CO)₂(NO) → Mo(MeCp)(CO)(NO)* + CO", "r²SCAN+rVV10": {"reaction_energy_with_the_by_product_in_the_gas_eV": 0.11}}, {"equation": "Mo(MeCp)(CO)₂(NO) → C₈H₆MoNO₃* + H*, by C–H scission", "doubts": ["Some of these results are doubtful; see the notes after them."], "notes_on_the_results": {"doubts": ["At 250 °C its product mostly falls back.", "A path with a saddle 0.17 eV lower was passed over, for its poorer product or its other stages.", "Its reaction energy is that of a lower form of the product, to which no way was calculated."]}}, {"equation": "Mo(MeCp)(CO)₂(NO) → Mo(CO)₂(NO)* + MeCp*", "doubts": ["Some of these results are doubtful; see the notes after them."], "notes_on_the_results": {"doubts": ["At 250 °C its product mostly falls back.", "Its reaction energy is that of a lower form of the product, to which no way was calculated."]}}], "notes_on_the_results": {"doubts": ["D3's coefficients for Mo switch near these structures, by a step of about 0.14 eV for each such atom, so HSE06-D3(BJ)'s values are less sure."]}}, "SiO₂": {"cell": "1.45 nm², 101 atoms before the gas, 1×1 k-points and 540 eV", "doubts": ["Some of these results are doubtful; see the notes after them."], "whole_molecule": {"held_by": "2 hydrogen bonds between its O and the face's H", "shortest_distances_Å": {"its O to the face's H": 1.76}, "its_most_stretched_bond": "N–O, by 3%", "bader_charge_of_the_bound_molecule_e": 0.03, "binding_energy_eV": {"r²SCAN+rVV10": -1.17, "rev-vdW-DF2": -1.04, "optB88-vdW": -1.4, "HSE06-D3(BJ)": -1.32, "ωB97M-V": -1.34, "spread": "0.36 eV (31%)"}, "vibrations": "calculated", "desorption": {"log10_prefactor_per_second_at_250_C": 19.3, "log10_rate_constant_per_second": {"r²SCAN+rVV10": [6.5, 9.0, 10.6], "rev-vdW-DF2": [8.1, 10.2, 11.7], "optB88-vdW": [3.7, 6.7, 8.7], "HSE06-D3(BJ)": [4.7, 7.5, 9.4], "ωB97M-V": [4.5, 7.3, 9.2], "spread": [4.4, 3.5, 3.0]}}}, "fastest_reaction_by_r²SCAN+rVV10_at_250_C": {"equation": "O–H* + Mo(MeCp)(CO)₂(NO) → O–Mo(CO)₂(NO)* + MeCpH", "sort": "exchange of its MeCp with the face's O–H", "lengths_at_its_top_Å": {"O–H, parting": 0.98, "H–C, forming": 1.93, "Mo–O, forming": 2.52}, "barrier_eV": {"r²SCAN+rVV10": 1.79, "rev-vdW-DF2": 1.82, "optB88-vdW": 1.83, "HSE06-D3(BJ)": 1.87, "ωB97M-V": 2.08, "spread": "0.29 eV (16%)"}, "reaction_energy_with_the_by_product_in_the_gas_eV": {"r²SCAN+rVV10": 0.56, "rev-vdW-DF2": 0.67, "optB88-vdW": 0.36, "HSE06-D3(BJ)": 0.55, "ωB97M-V": 0.63, "spread": "0.31 eV (55%)"}, "desorption_barrier_of_the_by_product_eV": {"r²SCAN+rVV10": 1.0, "rev-vdW-DF2": 0.9, "optB88-vdW": 1.02, "HSE06-D3(BJ)": 0.94, "ωB97M-V": 1.04, "spread": "0.14 eV (14%)"}, "vibrations": "calculated", "log10_prefactor_per_second_at_250_C": 14.2}, "log10_rate_of_the_fastest_reaction_per_site_per_second": {"r²SCAN+rVV10": [-9.2, -7.7, -6.6], "rev-vdW-DF2": [-11.1, -9.2, -7.9], "optB88-vdW": [-7.5, -5.8, -5.0], "HSE06-D3(BJ)": [-8.4, -6.9, -6.0], "ωB97M-V": [-8.6, -7.2, -6.3], "spread": [3.6, 3.4, 2.9]}, "other_reactions": [{"equation": "Mo(MeCp)(CO)₂(NO) → Mo(MeCp)(CO)(NO)* + CO", "doubts": ["Some of these results are doubtful; see the notes after them."], "r²SCAN+rVV10": {"reaction_energy_with_the_by_product_in_the_gas_eV": 0.7}, "notes_on_the_results": {"doubts": ["Another proposed path, which might be lower, came to nothing in DFT."]}}], "notes_on_the_results": {"doubts": ["D3's coefficients for Mo switch near these structures, by a step of about 0.09 eV for each such atom, so HSE06-D3(BJ)'s values are less sure."]}}}, "co_reactant_on_the_clean_surface": {"oxidised Cu": {"cell": "1.43 nm², 120 atoms before the gas, 1×1 k-points and 540 eV", "whole_molecule": {"held_by": "no bond or hydrogen bond, going by distances", "shortest_distances_Å": {"its H to the face's Cu": 3.04}, "bader_charge_of_the_bound_molecule_e": -0.01, "binding_energy_eV": {"r²SCAN+rVV10": -0.09, "rev-vdW-DF2": -0.07, "optB88-vdW": -0.09, "HSE06-D3(BJ)": -0.1, "spread": "0.03 eV"}, "vibrations": "calculated", "desorption": {"log10_prefactor_per_second_at_250_C": 12.2, "log10_rate_constant_per_second": {"r²SCAN+rVV10": [12.2, 12.3, 12.2], "rev-vdW-DF2": [12.5, 12.4, 12.4], "optB88-vdW": [12.2, 12.2, 12.2], "HSE06-D3(BJ)": [12.1, 12.1, 12.1], "spread": [0.4, 0.3, 0.3]}}}, "fastest_reaction_by_r²SCAN+rVV10_at_250_C": {"equation": "OH* + H₂ → H* + H₂O", "sort": "condensation of its H–H with the face's O–H group", "lengths_at_its_top_Å": {"H–H, parting": 0.88, "H–O, forming": 1.52, "Cu–H, forming": 1.6}, "barrier_eV": {"r²SCAN+rVV10": 1.02, "rev-vdW-DF2": 1.06, "optB88-vdW": 1.12, "HSE06-D3(BJ)": 1.07, "spread": "0.10 eV (10%)"}, "reaction_energy_with_the_by_product_in_the_gas_eV": {"r²SCAN+rVV10": 0.1, "rev-vdW-DF2": 0.08, "optB88-vdW": 0.18, "HSE06-D3(BJ)": 0.02, "spread": "0.16 eV (160%)"}, "desorption_barrier_of_the_by_product_eV": "The products lie under 0.1 eV higher apart than where the path ended, which may be a strained state.", "vibrations": "calculated", "log10_prefactor_per_second_at_250_C": 10.5}, "log10_rate_of_the_fastest_reaction_per_site_per_second": {"r²SCAN+rVV10": [-7.4, -5.2, -3.7], "rev-vdW-DF2": [-8.1, -5.8, -4.2], "optB88-vdW": [-8.5, -6.1, -4.4], "HSE06-D3(BJ)": [-7.8, -5.5, -4.0], "spread": [1.1, 0.9, 0.7]}, "other_reactions": [{"equation": "H₂ → H* + H*", "doubts": ["Some of these results are doubtful; see the notes after them."], "notes_on_the_results": {"doubts": ["At 250 °C its product mostly falls back.", "A stretch of its way has no located saddle, and a higher one may lie there.", "A path with a saddle 0.29 eV lower was passed over, for its poorer product or its other stages."]}}]}}, "co_reactant_on_what_the_precursor_leaves_at_250_C": {"oxidised Cu": {"the_fragment": "It's the product of O–H* + Mo(MeCp)(CO)₂(NO) → O–Mo(CO)₂(NO)* + MeCpH. The fragment is taken as given. By r²SCAN+rVV10 at 250 °C and 10 Pa it forms at 10^-3.5 s⁻¹ for each site. An atom that is called the face's may be the fragment's.", "cell": "1.43 nm², 126 atoms before the gas, 1×1 k-points and 540 eV", "doubts": ["Some of these results are doubtful; see the notes after them."], "whole_molecule": {"held_by": "no bond or hydrogen bond, going by distances", "shortest_distances_Å": {"its H to the face's O": 2.53}, "bader_charge_of_the_bound_molecule_e": -0.01, "binding_energy_eV": {"r²SCAN+rVV10": -0.1, "rev-vdW-DF2": -0.08, "optB88-vdW": -0.11, "HSE06-D3(BJ)": -0.12, "spread": "0.04 eV (40%)"}, "vibrations": "calculated", "desorption": {"log10_prefactor_per_second_at_250_C": 12.5, "log10_rate_constant_per_second": {"r²SCAN+rVV10": [12.4, 12.4, 12.4], "rev-vdW-DF2": [12.6, 12.6, 12.5], "optB88-vdW": [12.2, 12.3, 12.3], "HSE06-D3(BJ)": [12.1, 12.2, 12.2], "spread": [0.5, 0.4, 0.3]}}}, "fastest_reaction_by_r²SCAN+rVV10_at_250_C": {"equation": "Mo(CO)₂(NO)* + H₂ → Mo(CO)(NO)(H₂)* + CO", "doubts": ["Some of these results are doubtful; see the notes after them."], "sort": "displacement of the fragment's CO", "lengths_at_its_top_Å": {"Mo–C, parting": 2.89, "Mo–H, forming": 1.78}, "barrier_eV": {"r²SCAN+rVV10": 1.23, "rev-vdW-DF2": 1.36, "optB88-vdW": 1.36, "HSE06-D3(BJ)": 1.41, "spread": "0.18 eV (15%)"}, "top_eV": {"r²SCAN+rVV10": 1.13, "rev-vdW-DF2": 1.29, "optB88-vdW": 1.26, "HSE06-D3(BJ)": 1.29, "spread": "0.16 eV (14%)"}, "reaction_energy_with_the_by_product_in_the_gas_eV": {"r²SCAN+rVV10": 1.31, "rev-vdW-DF2": 1.35, "optB88-vdW": 1.38, "HSE06-D3(BJ)": 1.35, "spread": "0.07 eV (5%)"}, "desorption_barrier_of_the_by_product_eV": {"r²SCAN+rVV10": 0.33, "rev-vdW-DF2": 0.21, "optB88-vdW": 0.26, "HSE06-D3(BJ)": 0.13, "spread": "0.20 eV (61%)"}, "vibrations": "calculated", "log10_prefactor_per_second_at_250_C": 10.2, "notes_on_the_results": {"doubts": ["A stretch of its way has no located saddle, and a higher one may lie there."]}}, "log10_rate_of_the_fastest_reaction_per_site_per_second": {"r²SCAN+rVV10": [-9.6, -7.7, -5.8], "rev-vdW-DF2": [-10.7, -9.2, -7.1], "optB88-vdW": [-11.1, -8.9, -6.9], "HSE06-D3(BJ)": [-9.7, -9.2, -7.1], "spread": [1.5, 1.5, 1.3]}, "other_reactions": [{"equation": "Mo(CO)₂(NO)* + H₂ → MoH(CO)₂(NO)* + H*, with that H on an atom that held the fragment", "doubts": ["Some of these results are doubtful; see the notes after them."], "r²SCAN+rVV10": {"top_eV": 1.09, "reaction_energy_eV": -0.24}, "notes_on_the_results": {"doubts": ["At 250 °C its product mostly falls back.", "Its reaction energy is that of a lower form of the product, to which no way was calculated."]}}], "notes_on_the_results": {"doubts": ["D3's coefficients for Mo switch near these structures, by a step of about 0.14 eV for each such atom, so HSE06-D3(BJ)'s values are less sure."]}}, "SiO₂": {"the_fragment": "It's the product of O–H* + Mo(MeCp)(CO)₂(NO) → O–Mo(CO)₂(NO)* + MeCpH. The fragment is taken as given. By r²SCAN+rVV10 at 250 °C and 10 Pa it forms at 10^-7.7 s⁻¹ for each site. An atom that is called the face's may be the fragment's.", "cell": "1.45 nm², 107 atoms before the gas, 1×1 k-points and 540 eV", "whole_molecule": {"held_by": "no bond or hydrogen bond, going by distances", "shortest_distances_Å": {"its H to the face's Mo": 2.08}, "its_most_stretched_bond": "H–H, by 4%", "bader_charge_of_the_bound_molecule_e": 0.01, "binding_energy_eV": {"r²SCAN+rVV10": -0.31, "rev-vdW-DF2": -0.26, "optB88-vdW": -0.26, "HSE06-D3(BJ)": -0.32, "ωB97M-V": -0.34, "spread": "0.08 eV (26%)"}, "vibrations": "calculated", "desorption": {"log10_prefactor_per_second_at_250_C": 14.9, "log10_rate_constant_per_second": {"r²SCAN+rVV10": [12.5, 12.9, "at once"], "rev-vdW-DF2": ["at once", "at once", "at once"], "optB88-vdW": ["at once", "at once", "at once"], "HSE06-D3(BJ)": [12.4, 12.9, "at once"], "ωB97M-V": [12.1, 12.6, 13.0]}}}, "fastest_reaction_by_r²SCAN+rVV10_at_250_C": {"equation": "Mo(CO)₂(NO)* + H₂ → Mo(CO)(NO)(H₂)* + CO", "doubts": ["Some of these results are doubtful; see the notes after them."], "sort": "displacement of the fragment's CO", "lengths_at_its_top_Å": {"Mo–C, parting": 3.67, "Mo–H, forming": 1.73}, "barrier_eV": {"r²SCAN+rVV10": 1.64, "rev-vdW-DF2": 1.67, "optB88-vdW": 1.64, "HSE06-D3(BJ)": 1.52, "ωB97M-V": 1.22, "spread": "0.45 eV (27%)"}, "top_eV": {"r²SCAN+rVV10": 1.33, "rev-vdW-DF2": 1.42, "optB88-vdW": 1.38, "HSE06-D3(BJ)": 1.2, "ωB97M-V": 0.88, "spread": "0.54 eV (41%)"}, "reaction_energy_with_the_by_product_in_the_gas_eV": {"r²SCAN+rVV10": 1.46, "rev-vdW-DF2": 1.47, "optB88-vdW": 1.54, "HSE06-D3(BJ)": 1.33, "ωB97M-V": 1.03, "spread": "0.51 eV (35%)"}, "desorption_barrier_of_the_by_product_eV": {"r²SCAN+rVV10": 0.33, "rev-vdW-DF2": 0.28, "optB88-vdW": 0.38, "HSE06-D3(BJ)": 0.2, "ωB97M-V": 0.29, "spread": "0.18 eV (55%)"}, "vibrations": "calculated", "log10_prefactor_per_second_at_250_C": 13.2, "notes_on_the_results": {"doubts": ["Its saddle is very loose, or another motion's."]}}, "log10_rate_of_the_fastest_reaction_per_site_per_second": {"r²SCAN+rVV10": [-12.1, -8.9, -6.8], "rev-vdW-DF2": [-13.1, -9.7, -7.5], "optB88-vdW": [-12.6, -9.4, -7.2], "HSE06-D3(BJ)": [-10.6, -7.7, -5.8], "ωB97M-V": [-6.7, -4.6, -3.2], "spread": [6.4, 5.1, 4.3]}, "other_reactions": [{"equation": "Mo(CO)₂(NO)* + H₂ → MoH(CO)₂(NO)* + H*, with that H on an atom that held the fragment", "r²SCAN+rVV10": {"top_eV": 0.67, "reaction_energy_eV": 0.55}, "notes_on_the_results": {"doubts": ["At 250 °C its product mostly falls back."]}}]}}, "comparison": {"about": "These are calculated steps on ideal slabs, and no forecast of whether or where a film grows, even where the methods agree. A rule that we built on such steps called 22 of 50 published cases of selective deposition rightly (44%), where always saying “no selectivity” gets 25. What follows comes from the same states as the rates above. The precursor's uptake is how often an empty site gains it for at least a second. Where the bound molecule stays that long, every collision is assumed to count, less any that a calculated saddle before that state turns back. Otherwise it's the collisions times the chance of its likeliest reaction that leaves its central atom there. It has a range where a product can fall back or carry that atom off, or where the whole molecule, if it ignored its neighbours, would fill most sites but leaves within a second, as the further step that uses that state up takes a second or no time. Where r²SCAN+rVV10 has a by-product leave within that second, its calculated exit is the further step, and gives no range.", "log10_of_the_precursor's_uptake_on_oxidised Cu_over_that_on_SiO₂": {"r²SCAN+rVV10": [5.3, 4.2, 3.4], "rev-vdW-DF2": [2.9, 2.2, 1.8], "optB88-vdW": ["-9.2 to 1.9", 1.4, 1.1], "HSE06-D3(BJ)": [2.8, 2.2, 1.7], "spread": [14.5, 2.8, 2.3]}, "at_250_C": "By r²SCAN+rVV10, on oxidised Cu the precursor is taken up by reacting (O–H* + Mo(MeCp)(CO)₂(NO) → O–Mo(CO)₂(NO)* + MeCpH), at about 10^-3 s⁻¹. On SiO₂ the precursor is taken up by reacting (O–H* + Mo(MeCp)(CO)₂(NO) → O–Mo(CO)₂(NO)* + MeCpH), at about 10^-8 s⁻¹. Its calculated uptake is at least tenfold faster on oxidised Cu by all 4 methods. It's under 10^-4 s⁻¹ on both by rev-vdW-DF2, optB88-vdW and HSE06-D3(BJ)."}, "run_times": {"about": "Measured hours of all the calculations that this pair draws on, most of which other records share. A card is a GPU.", "programs": ["dft", "dft", "PET-MAD-S 1.6.0", "simple-dftd3 1.7"], "r²SCAN+rVV10": {"core_hours": 876.78}, "rev-vdW-DF2": {"core_hours": 27.4}, "optB88-vdW": {"core_hours": 30.06}, "HSE06-D3(BJ)": {"core_hours": 210.06, "card_hours": 0.07}, "ωB97M-V": {"core_hours": 202.15, "card_hours": 0.01}, "searches, and other runs": {"core_hours": 354.27, "card_hours": 0.26}}}